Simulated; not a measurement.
{"formula": "V2NiP3", "space_group": "C2/m", "property": "magnetic ground state among collinear orders", "method": {"name": "r²SCAN", "program": "dft", "known_error": "On metals of V to Ni other than oxides and halides in our tests, it told rightly whether a magnet has a net moment or is an antiferromagnet in 82 of 96, made strong magnets' net moments 14% too large on average, and gave moments to 13 of 22 that have no magnetic order. Its competing phases and elements may have used any of our builds. Put on one zero, their energies agreed within 0.13 meV per atom in nine of ten, but about one magnetic run in fifty ended in another state."}, "notes": ["The moments are spins alone, and a site's is that within a sphere whose radius is about 0.4 of its atom's shortest bond.", "A label such as V1 counts that element's sites, in the structure's order.", "Plain r²SCAN's moments in the antiferromagnetic metals that we tested were about right where the measured ones are large, but 1 to 2 μB too high where those are about 2 μB or less. Plain r²SCAN also gives moments, small or large, to many metals that have no magnetic order."], "caution": "Some of these results are doubtful; see the notes after them.", "values": {"magnetic_order": "antiferromagnetic", "kind_of_order_is_decided_in_this_method": true, "net_moment_μB_per_formula_unit": 0.0, "site_moments_μB": {"V1": [0.87, -0.87], "V2": [0.64, -0.64], "Ni1": [0.2, -0.2], "Ni2": [0.08, -0.08]}, "list_of_orders": [{"order": "the ground state's order (spins opposed in half of the V2–V2 pairs at 2.89 Å, none of the V1–V2 pairs at 2.89 Å, half of the V1–V1 pairs at 2.96 Å, none at 5.19 Å and none of the V2–V2 pairs at 5.33 Å)", "energy_meV_per_magnetic_atom": -11.1}, {"order": "spins opposed in half of the V2–V2 pairs at 2.89 Å, none of the V1–V2 pairs at 2.89 Å, half of the V1–V1 pairs at 2.96 Å, none at 5.19 Å and all of the V2–V2 pairs at 5.33 Å (0.5 μB on V)", "energy_meV_per_magnetic_atom": -9.4}, {"order": "spins opposed in all of the V2–V2 pairs at 2.89 Å, none of the V1–V2 pairs at 2.89 Å, all of the V1–V1 pairs at 2.96 Å, all at 5.19 Å and all of the V2–V2 pairs at 5.33 Å (0.6 μB on V)", "energy_meV_per_magnetic_atom": -8.9}, {"order": "no moments", "energy_meV_per_magnetic_atom": 0}]}, "structure": {"cell": {"a": 12.294, "b": 3.271, "c": 8.173, "beta": 103.16}, "sites": [["V", "4i", 0.173, 0, 0.8657], ["V", "4i", 0.3204, 0, 0.6328], ["Ni", "2a", 0, 0, 0], ["Ni", "2d", 0, 0.5, 0.5], ["P", "4i", 0.027, 0, 0.3025], ["P", "4i", 0.3185, 0, 0.3461], ["P", "4i", 0.3693, 0, 0.9395]], "relaxed_in": "r²SCAN", "starting_structure": "a calculated one, made by putting other elements into a structure from the Materials Project or the Crystallography Open Database and relaxing it with the learned potential PET-OMat"}, "ground_state": {"method": "r²SCAN", "program": "dft", "energy_above_hull_meV_per_atom": 45}, "notes_on_the_results": {"notes": ["By their coarse meshes of k-points, the list's energies can be several meV off.", "Spins are parallel out to 2.91 Å, and opposed in half of the V2–V2 pairs at 2.94 Å and in half of the V1–V1 pairs at 3.03 Å. The spins form alternating (111) layers, 2.9 Å apart. Only some starts reach its moments, and DFT often gives such a metal moments that the real one lacks, so this one's may not be real.", "This is the lowest state found from 29 collinear starts. The list's distances and energies, per V, are from rougher runs with fewer k-points, on the structure relaxed from parallel spins. With the two compared states relaxed and with the full k-points, this state lies 17.8 meV per V below the state without moments. The list leaves out further states, from −5.7 up.", "In its magnetic order, a distortion shifts atoms by up to 0.01 Å, which is averaged out in the structure that is given."]}}